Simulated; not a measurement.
{"formula": "C16H20MnN8O6", "space_group": "P-1", "property": "electric field gradients and quadrupole couplings", "method": {"name": "r²SCAN+rVV10", "program": "dft", "known_error": "In our tests on 74 crystals, none a known magnet or with a U, 83 quadrupole couplings lay typically 10% from the measured ones, but small ones can be far off, and in four salts with nearly degenerate d orbitals Fe's Mössbauer splittings were mostly 1.6 to 3 times too large."}, "notes": ["The gradients are for atoms at rest. Vzz is the tensor's principal value of largest size. A coupling is the size of eQVzz/h, for the isotope's tabulated quadrupole moment Q (Stone, IAEA, INDC(NDS)-0833, 2021). A site's number counts its element's sites in the structure's order.", "The gradients are those of the magnetic state, whose order, uneven filling of the orbitals or slight distortion can give a site a gradient or an asymmetry that the structure's symmetry forbids. Where it makes a site's atoms differ, the largest is given. An NQR line leaves out the hyperfine field of that order, which would split it.", "Our tests had no ²H, and no ¹⁴N in a molecule. Where water or a CH₃, NH₃ or NH₄ group turns, a measured coupling is an average, and can be far smaller.", "The remaining notes are on the crystal's structure and ground state.", "r²SCAN makes azides too stable beside N₂. So an azide can seem stable though the real one would release energy by giving off N₂.", "Without a U, the gap in r²SCAN+rVV10 of a compound with moments on an open d shell can be several times too narrow.", "r²SCAN+rVV10 can choose the wrong magnetic order, or give one to a crystal that really has none."], "caution": "The crystal's structure or ground state is in some doubt; see the notes after the results.", "structure": {"cell": {"a": 5.255, "b": 9.573, "c": 10.326, "alpha": 68.46, "beta": 74.71, "gamma": 79.72}, "sites": [["Mn", "1a", 0, 0, 0], ["C", "2i", 0.0482, 0.6378, 0.8097], ["C", "2i", 0.122, 0.5122, 0.9386], ["C", "2i", 0.1455, 0.1046, 0.673], ["C", "2i", 0.3065, 0.6542, 0.5706], ["C", "2i", 0.3332, 0.1907, 0.5409], ["C", "2i", 0.3588, 0.1656, 0.413], ["C", "2i", 0.4413, 0.7733, 0.7009], ["C", "2i", 0.5001, 0.7154, 0.4529], ["O", "2i", 0.0527, 0.9379, 0.342], ["O", "2i", 0.2177, 0.0773, 0.7884], ["O", "2i", 0.2582, 0.0946, 0.0741], ["N", "2i", 0.2042, 0.5982, 0.273], ["N", "2i", 0.2299, 0.6915, 0.1612], ["N", "2i", 0.2552, 0.7864, 0.0463], ["N", "2i", 0.2758, 0.6871, 0.6903], ["H", "2i", 0.0424, 0.2633, 0.1606], ["H", "2i", 0.0894, 0.3994, 0.2306], ["H", "2i", 0.192, 0.4079, 0.9143], ["H", "2i", 0.1655, 0.5835, 0.572], ["H", "2i", 0.2435, 0.0309, 0.175], ["H", "2i", 0.2307, 0.0932, 0.4051], ["H", "2i", 0.2818, 0.5436, 0.9695], ["H", "2i", 0.4393, 0.1245, 0.0304], ["H", "2i", 0.3998, 0.793, 0.8017], ["H", "2i", 0.5113, 0.695, 0.3552]], "relaxed_in": "r²SCAN+rVV10", "starting_structure": "a measured one from the Crystallography Open Database"}, "values": {"sites": {"Mn": {"Vzz_1e21_V_per_m2": -1.62, "asymmetry": 0.17, "Vzz_axis": "at 33° to its shortest bond (to O)", "isotope": "55Mn", "quadrupole_coupling_size_MHz": 12.9, "highest_NQR_line_MHz": 3.85}, "C1": {"Vzz_1e21_V_per_m2": 4.29, "asymmetry": 0.33}, "C2": {"Vzz_1e21_V_per_m2": -0.85, "asymmetry": 0.74}, "C3": {"Vzz_1e21_V_per_m2": 3.37, "asymmetry": 0.22}, "C4": {"Vzz_1e21_V_per_m2": -3.41, "asymmetry": 0.58}, "C5": {"Vzz_1e21_V_per_m2": 3.89, "asymmetry": 0.12}, "C6": {"Vzz_1e21_V_per_m2": 3.33, "asymmetry": 0.24}, "C7": {"Vzz_1e21_V_per_m2": -3.35, "asymmetry": 0.57}, "C8": {"Vzz_1e21_V_per_m2": 3.48, "asymmetry": 0.22}, "O1": {"Vzz_1e21_V_per_m2": -13.1, "asymmetry": 0.4, "isotope": "17O", "quadrupole_coupling_size_MHz": 8.11, "highest_NQR_line_MHz": 2.37}, "O2": {"Vzz_1e21_V_per_m2": -12.1, "asymmetry": 0.71, "isotope": "17O", "quadrupole_coupling_size_MHz": 7.47, "highest_NQR_line_MHz": 2.07}, "O3": {"Vzz_1e21_V_per_m2": -13.0, "asymmetry": 0.79, "isotope": "17O", "quadrupole_coupling_size_MHz": 8.02, "highest_NQR_line_MHz": 2.2}, "N1": {"Vzz_1e21_V_per_m2": 2.44, "asymmetry": 0.45, "isotope": "14N", "quadrupole_coupling_size_MHz": 1.2, "highest_NQR_line_MHz": 1.04}, "N2": {"Vzz_1e21_V_per_m2": -1.04, "asymmetry": 0.2, "isotope": "14N", "quadrupole_coupling_size_MHz": 0.516, "highest_NQR_line_MHz": 0.413}, "N3": {"Vzz_1e21_V_per_m2": 5.91, "asymmetry": 0.08, "isotope": "14N", "quadrupole_coupling_size_MHz": 2.92, "highest_NQR_line_MHz": 2.24}, "N4": {"Vzz_1e21_V_per_m2": -1.76, "asymmetry": 0.12, "isotope": "14N", "quadrupole_coupling_size_MHz": 0.872, "highest_NQR_line_MHz": 0.681}, "H1": {"Vzz_1e21_V_per_m2": 2.48, "asymmetry": 0.09, "isotope": "2H", "quadrupole_coupling_size_MHz": 0.172, "highest_NQR_line_MHz": 0.132}, "H2": {"Vzz_1e21_V_per_m2": 2.6, "asymmetry": 0.11, "isotope": "2H", "quadrupole_coupling_size_MHz": 0.18, "highest_NQR_line_MHz": 0.14}, "H3": {"Vzz_1e21_V_per_m2": 2.68, "asymmetry": 0.03, "isotope": "2H", "quadrupole_coupling_size_MHz": 0.185, "highest_NQR_line_MHz": 0.14}, "H4": {"Vzz_1e21_V_per_m2": 2.71, "asymmetry": 0.08, "isotope": "2H", "quadrupole_coupling_size_MHz": 0.187, "highest_NQR_line_MHz": 0.144}, "H5": {"Vzz_1e21_V_per_m2": 3.23, "asymmetry": 0.11, "isotope": "2H", "quadrupole_coupling_size_MHz": 0.223, "highest_NQR_line_MHz": 0.174}, "H6": {"Vzz_1e21_V_per_m2": 2.67, "asymmetry": 0.04, "isotope": "2H", "quadrupole_coupling_size_MHz": 0.184, "highest_NQR_line_MHz": 0.14}, "H7": {"Vzz_1e21_V_per_m2": 2.7, "asymmetry": 0.05, "isotope": "2H", "quadrupole_coupling_size_MHz": 0.187, "highest_NQR_line_MHz": 0.142}, "H8": {"Vzz_1e21_V_per_m2": 3.33, "asymmetry": 0.12, "isotope": "2H", "quadrupole_coupling_size_MHz": 0.23, "highest_NQR_line_MHz": 0.18}, "H9": {"Vzz_1e21_V_per_m2": 2.63, "asymmetry": 0.1, "isotope": "2H", "quadrupole_coupling_size_MHz": 0.182, "highest_NQR_line_MHz": 0.141}, "H10": {"Vzz_1e21_V_per_m2": 2.85, "asymmetry": 0.03, "isotope": "2H", "quadrupole_coupling_size_MHz": 0.197, "highest_NQR_line_MHz": 0.149}}}, "ground_state": {"method": "r²SCAN+rVV10", "program": "dft", "energy_above_hull_meV_per_atom": 247, "magnetic_order": "ferromagnetic", "kind_of_order_is_decided_in_this_method": false}, "notes_on_the_results": {"notes": ["By Löwdin's projections, Mn's d orbitals hold 5.21 electrons, and dxy + dx²−y² − (dxz + dyz)/2 − dz² is 0.00, with z along the axis of Vzz. These counts move charge from anions to cations, so they compare only between sites with like neighbours, and to about 0.03 electron. A positive imbalance makes Vzz more positive, but uneven p orbitals, which aren't counted, often outweigh it.", "The remaining notes are on the crystal's structure and ground state.", "Its volume ends 6% smaller than in the measured structure from which it began. The calculation leaves out thermal and zero-point expansion.", "The magnetic order is undecided, since the lowest states are too close to rank with confidence."]}, "run_times": {"this_property": ["r²SCAN+rVV10 single point with electric field gradients (51 atoms, 96 k-points, spin-polarised): 80 s on 16 vCPUs (AMD EPYC).", "r²SCAN+rVV10 single point (51 atoms, 96 k-points, spin-polarised): 88 s on 16 vCPUs (AMD EPYC).", "Together these used 45 vCPU-minutes."]}}